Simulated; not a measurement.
{"formula": "SrTi(BO3)2", "space_group": "R-3", "property": "orbital make-up of the electronic states", "method": {"name": "r²SCAN, with Löwdin's projections of the states", "program": "our DFT code", "known_error": "In our tests on 61 crystals, our DFT code and VASP agreed within 0.05 eV on a centre and 1 point on a share nine times in ten, but another choice of orbitals often changes a share by 10 to 60% of itself, and typically moves a centre by 0.1 eV, or by 0.3 for an early metal's d and 0.7 for a metal's p."}, "notes": ["Our DFT code projects the states on free atoms' orbitals, made orthogonal by Löwdin's method, and our own script averages over energy, so counts and shares are approximate.", "A shell's centre is the mean energy of the middle 80% of its filled states, over all its element's atoms, and its marks are the means around their 10% and 90% points. Its count includes its share of the bonds, so a formally empty shell has one too.", "What a shell has below the lowest energy that is counted, as in the 2s bands of N, O and F, is left out, so its count can be short.", "Energies are from the valence-band top, and states are counted down to −12 eV. A shell may have gaps between its marks, so its centre is a mean and needn't be a level. Weight in a distant band can pull a mark far out, and the centre too.", "The shares of the highest filled and the lowest empty state are means over any states that are degenerate with them. Those within 0.3 eV can differ, since a flatter band nearby can outweigh that state.", "The rest of the states lies in shells that aren't named, such as most elements' outer s, or in no orbital, as between the atoms. Most metals' empty p shells aren't projected on, so their neighbours' counts and shares take in part of that weight.", "The empty d shell of Sr is projected on for the shares, and not for the counts.", "The d shell of Sr is wide enough to take in part of the neighbours' states, so its weight in the filled states can be too high.", "The remaining notes are on the crystal's structure and ground state.", "In a wide-gap oxide of Ti, V, Nb, Ta, Mo or W, the gap in r²SCAN is typically 0 to 15% below the measured edge of absorption, by our tests."], "structure": {"cell": {"a": 4.916, "c": 16.144}, "sites": [["Sr", "3a", 0, 0, 0], ["Ti", "3b", 0, 0, 0.5], ["B", "6c", 0, 0, 0.2352], ["O", "18f", 0.026, 0.4291, 0.9045]], "relaxed_in": "r²SCAN", "starting_structure": "a calculated one, made by putting other elements into a structure from the Materials Project or the Crystallography Open Database and relaxing it with the learned potential PET-OMat"}, "values": {"filled_shells": {"Ti 3d": {"electrons_per_atom": 1.9, "centre_eV": -3.42, "lower_mark_eV": -5.9, "upper_mark_eV": -1.0}, "B 2p": {"electrons_per_atom": 1.0, "centre_eV": -4.27, "lower_mark_eV": -5.2, "upper_mark_eV": -2.6}, "O 2p": {"electrons_per_atom": 5.0, "centre_eV": -2.54, "lower_mark_eV": -5.5, "upper_mark_eV": -0.4}}, "shares_within_0.3_eV_of_the_valence_band_top_percent": {"O 2p": 95, "Ti 3d": 2, "Sr 4d": 1, "the rest": 2}, "shares_within_0.3_eV_of_the_conduction_band_bottom_percent": {"Ti 3d": 84, "O 2p": 10, "B 2p": 3, "Sr 4d": 1, "the rest": 2}, "shares_of_the_highest_filled_state_percent": {"O 2p": 98, "the rest": 2}, "shares_of_the_lowest_empty_state_percent": {"Ti 3d": 87, "B 2p": 6, "O 2p": 4, "Sr 4d": 2, "the rest": 1}}, "ground_state": {"method": "r²SCAN", "program": "our DFT code", "energy_above_hull_meV_per_atom": 8, "magnetic_order": "none"}, "run_times": {"this_property": ["Our DFT code, r²SCAN single point with density of states, 2 runs (10 atoms, 6×6×6 k-mesh, 14×14×14 k-mesh for the density of states): 13 s each on 16 vCPUs (AMD EPYC).", "Of these, the runs added for the analysis of the shells (methods run: r²SCAN) used 3.5 vCPU-minutes.", "Of these, the runs added for the analysis of the band edges (methods run: r²SCAN) used 3.5 vCPU-minutes.", "A calculation may also rest on runs that weren't added for it."]}}